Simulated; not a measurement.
{"material": "amorphous Ta₅₀Bi₃₀Ti₂₀ oxide", "nominal_atomic_percent": {"Bi": 9.68, "O": 67.74, "Ta": 16.13, "Ti": 6.45}, "how_its_cells_were_made": "The learned potential PET-MAD-S 1.6 cooled 6 melts of about 101 atoms (starting temperature 4400 to 4500 K) at 96 to 99 K/ps, with its pressure corrected to DFT's, to 45% of their starting temperature, and then to 300 K in a few ps. VASP, in r²SCAN+rVV10 without spin, then relaxed each glass's atoms and volume at 0 K. Springs kept the hot anions from pairing. So fast a quench leaves more disorder than a real glass has, and the composition may really crystallise or unmix.", "cell": "Number 5 of 6. One cell's values scatter about the glass's.", "atoms_in_the_cell": {"Bi": 10, "O": 67, "Ta": 16, "Ti": 6}, "structure": {"method": "A learned potential's quench, last relaxed in r²SCAN+rVV10 by our DFT code.", "cubic_cell_side_angstrom": 11.038, "positions_angstrom": {"Bi": [[4.63, 6.75, 10.53], [7.48, 6.43, 1.97], [4.34, 4.46, 4.05], [3.4, 0.36, 2.56], [9.85, 2.63, 7.75], [0.5, 2.52, 3.35], [1.77, 6.06, 1.44], [7.3, 9.85, 10.68], [10.88, 9.54, 2.63], [1.43, 10.71, 5.86]], "O": [[8.17, 10.54, 7.42], [0.72, 1.93, 6.71], [7.74, 7.93, 6.11], [3.58, 8.16, 8.36], [2.42, 7.24, 10.62], [7.63, 6.03, 8.26], [3.41, 6.25, 3.24], [10.54, 11.03, 8.92], [2.28, 3.74, 8.65], [7.97, 11.03, 1.56], [10.52, 6.24, 0.69], [9.35, 6.75, 3.17], [1.76, 2.79, 1.35], [9.55, 8.84, 1.0], [5.76, 6.46, 6.35], [5.19, 10.07, 10.24], [0.08, 6.76, 9.3], [6.26, 2.33, 5.48], [7.5, 1.04, 10.33], [5.78, 5.0, 2.47], [5.76, 9.08, 7.68], [1.47, 8.13, 2.3], [8.93, 1.61, 5.75], [4.65, 5.75, 8.72], [4.1, 3.08, 2.41], [10.16, 10.26, 5.94], [1.93, 3.41, 4.68], [6.67, 8.81, 1.45], [7.93, 2.35, 3.17], [11.02, 4.51, 2.39], [2.37, 10.05, 9.12], [6.86, 3.44, 9.03], [6.32, 10.47, 5.33], [9.76, 2.32, 0.91], [8.41, 4.54, 1.23], [3.87, 7.85, 5.66], [8.36, 3.95, 6.76], [2.71, 0.87, 10.75], [1.28, 8.82, 4.94], [0.44, 9.02, 10.3], [0.91, 4.43, 10.6], [5.32, 0.89, 8.38], [1.31, 0.31, 3.82], [6.18, 5.21, 10.94], [9.61, 6.21, 5.94], [8.16, 6.81, 10.77], [5.58, 0.2, 2.58], [6.34, 2.59, 0.73], [8.45, 10.2, 3.88], [1.04, 6.34, 4.32], [9.88, 3.8, 4.53], [7.34, 5.01, 4.75], [6.14, 8.29, 3.91], [2.02, 6.39, 7.94], [3.21, 4.96, 6.29], [3.85, 10.64, 6.72], [3.56, 9.38, 3.35], [9.05, 8.47, 9.02], [0.53, 8.78, 7.58], [3.61, 2.24, 6.71], [9.42, 4.34, 9.8], [4.3, 2.81, 10.45], [0.69, 1.89, 9.88], [0.54, 10.92, 1.08], [3.95, 1.05, 4.47], [0.16, 4.33, 7.35], [3.63, 5.08, 0.44]], "Ta": [[10.15, 4.24, 0.64], [6.0, 8.44, 5.83], [7.89, 3.21, 5.01], [9.86, 9.69, 7.85], [9.9, 7.67, 10.63], [3.93, 6.44, 7.16], [2.27, 2.79, 10.61], [5.96, 2.05, 9.74], [10.37, 5.69, 4.28], [1.02, 0.01, 10.33], [7.98, 1.84, 1.38], [1.67, 8.1, 9.0], [2.11, 3.26, 6.65], [6.75, 9.91, 3.03], [2.62, 7.92, 4.01], [4.38, 10.07, 8.51]], "Ti": [[0.89, 5.13, 8.79], [4.89, 1.01, 5.9], [7.85, 5.95, 6.42], [5.03, 3.97, 1.13], [7.67, 5.13, 9.76], [8.4, 10.92, 5.64]]}}, "density": {"method": "The volume that VASP's r²SCAN+rVV10 gave after the learned potential's quench.", "known_error": "It was 4% from the measured density (root mean square) in 45 oxide glasses and dense films.", "g_per_cm3": 7.83}, "thermal_conductivity": {"method": "Calculated by the harmonic theory of Allen and Feldman, in r²SCAN+rVV10 without spin, by our plane-wave PAW DFT code. That relaxed the cell's atoms again at its volume, to 0.003 eV/Å, and found its force constants by perturbation theory, at 500 eV and Γ. They were interpolated to 4×4×4 wavevectors, with the long-ranged forces of the Born charges. A mode's diffusivity sums its couplings to the others by the heat flux, and we gave that sum's delta function a Gaussian's standard deviation of 1.1 meV, which is four spacings of the lower half of the modes. The modes have Bose–Einstein statistics, and the structure is frozen at every temperature. Anharmonicity, the long free paths of sound waves, any electrons' heat and a film's interfaces are left out.", "known_error": "It usually reads low, and it failed its check on films. For about 55 bulk oxide glasses at room temperature, it gave a median 0.8 of the measured value, and 0.65 to 1.1 for eight in ten. About a quarter of those were measured as diffusivities, which we multiplied by our own heat capacities. For 19 oxide and nitride films the median was 0.8 too, but that range was 0.5 to 1.6, and it predicted the changes between one laboratory's films no better than assuming none. In–Zn and In–Ga–Zn oxides read 0.45 to 0.75, and no oxide of Hf or Zr could be checked. Other temperatures are nearly unchecked, and the cold values can be much lower still, as Si₃N₄'s was at 100 K.", "cautions": ["Some of these results are doubtful; see the notes after them."], "at_300_k_w_per_m_k": 0.705, "along_x_y_and_z_at_300_k_w_per_m_k": [0.698, 0.719, 0.698], "by_temperature_w_per_m_k": {"100 K": 0.349, "150 K": 0.479, "200 K": 0.578, "250 K": 0.651, "300 K": 0.705, "400 K": 0.774, "500 K": 0.813, "600 K": 0.837}, "notes_on_the_results": {"cautions": ["In this cell, some interpolated modes away from Γ are imaginary, and are left out."]}}, "dielectric_response": {"method": "Perturbation theory in r²SCAN+rVV10 by our DFT code, on a shifted 2×2×2 mesh, with the ions' part from the harmonic modes at Γ. One soft mode can dominate that part in a cell.", "known_error": "These weren't themselves checked against measurements. In 356 oxide cells both constants were a median 2% above those of a method in VASP, whose static constant erred by about 25% against measured oxides. That one was 1.6 to 1.8 times too high for five of nine films with much La or Zr, and only 0.4 to 0.6 of the four highest measured constants, those of Nb₂O₅, SrTa₂O₆, LaLuO₃ and a bismuth borate.", "electronic_dielectric_constant": 5.01, "static_dielectric_constant": 31.1, "mean_born_charges_e": {"Bi": 4.51, "O": -2.6, "Ta": 6.1, "Ti": 5.24}}, "run_times": ["r²SCAN+rVV10 relaxation, perturbation theory with a field and Allen–Feldman sums in our DFT code (99 atoms): 742 s on 16 vCPUs (AMD EPYC)."]}